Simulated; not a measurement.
{"series": "Ta(CH3NCH2)(N(CH3)2)4* → Ta(N(CH3)2)4* + CH3NCH2*, on the clean faces of conductors", "what_changes": "the face", "about": "These values are gathered from the members' own records, and the series may have further members that aren't given here. A pair of members is compared in the methods that have both. The methods disagree on it if two put it in opposite orders, each by more than any stated margin, and it's otherwise too close to tell if one is within that margin. Signs are counted likewise. A percentage is null where the mean size is within the margin. Agreement between methods doesn't show that they're right.", "quantities": [{"quantity": "the reaction's energy, in eV", "methods_and_checks": ["Plane-wave PAW DFT. rev-vdW-DF2 made the structures and vibrations, from starts that learned potentials proposed, and r²SCAN+rVV10, optB88-vdW and RPBE are single points on those structures. optB88-vdW is close kin to rev-vdW-DF2, so their agreement shows little, and RPBE has no dispersion, so it binds large fragments too weakly. A star marks what is adsorbed. Each fragment is alone in its cell on a clean face, where a film that grows is crowded and rough. Energies are electronic, with no zero-point energy unless they say so. Against 9 binding energies of H, O and small molecules on Ru, Rh and Ir, derived from measurements, the mean absolute error was 0.33 eV (29% of the mean size) in rev-vdW-DF2, 0.49 (43%) in r²SCAN+rVV10, 0.33 (29%) in optB88-vdW and 0.29 (25%) in RPBE. In rev-vdW-DF2, all of them were too strong. RPBE's error is mostly that of NH₃ and two alkanes, which it binds too weakly or not at all. In rev-vdW-DF2, 7 differences between them of over 0.2 eV (0.61 on average) were 25% off, and 100% had the right sign. So rev-vdW-DF2 missed our pass mark (0.2 eV and 25%, with differences under 50% off and 85% right in sign). Trends between faces are barely tested. No measured case had a halogen, a precursor or a large ligand, or was on Mo or a compound. In all 26 whole reactions that were checked against tabulated enthalpies (of metal halides, carbonyls and RuO₄), all four methods put the way from the gaseous precursor to the film too far uphill, by a mean 1.6 to 1.9 eV a molecule (47% to 57% of the mean size). Their spread doesn't show this error, and how it's shared among the steps is unknown."], "members": [{"member": "Al₃Ta(110)", "rev-vdW-DF2": -0.94, "r²SCAN+rVV10": -0.99, "optB88-vdW": -0.8, "RPBE": -0.16}, {"member": "TaSi₂(10-12)", "rev-vdW-DF2": -1.36, "r²SCAN+rVV10": -1.41, "optB88-vdW": -1.31, "RPBE": -1.25}, {"member": "ε-TaN(10-11)", "rev-vdW-DF2": -2.31, "r²SCAN+rVV10": -2.36, "optB88-vdW": -2.34, "RPBE": -2.38}], "agreement": {"margin": 0.05, "all methods but RPBE": {"on_each_member's_sign": {"agree": 3, "disagree": 0}, "on_each_pair's_order": {"agree": 3, "disagree": 0}}, "all methods": {"on_each_member's_sign": {"agree": 3, "disagree": 0}, "on_each_pair's_order": {"agree": 3, "disagree": 0}}, "r²SCAN+rVV10 against rev-vdW-DF2": {"on_each_member's_sign": {"agree": 3, "disagree": 0}, "on_each_pair's_order": {"agree": 3, "disagree": 0}, "mean_difference": -0.05, "mean_absolute_difference_as_percent_of_the_mean_size": 3.3, "mean_absolute_difference_in_changes_between_members_as_percent_of_their_mean_size": 0.0}, "optB88-vdW against rev-vdW-DF2": {"on_each_member's_sign": {"agree": 3, "disagree": 0}, "on_each_pair's_order": {"agree": 3, "disagree": 0}, "mean_difference": 0.0533, "mean_absolute_difference_as_percent_of_the_mean_size": 4.8, "mean_absolute_difference_in_changes_between_members_as_percent_of_their_mean_size": 12.4}, "RPBE against rev-vdW-DF2": {"on_each_member's_sign": {"agree": 3, "disagree": 0}, "on_each_pair's_order": {"agree": 3, "disagree": 0}, "mean_difference": 0.273, "mean_absolute_difference_as_percent_of_the_mean_size": 20.8, "mean_absolute_difference_in_changes_between_members_as_percent_of_their_mean_size": 62.0}}}, {"quantity": "the barrier, as the rise from the reactants to the highest of them, the top and the products, in eV", "methods_and_checks": ["Plane-wave PAW DFT. rev-vdW-DF2 made the structures and vibrations, from starts that learned potentials proposed, and r²SCAN+rVV10, optB88-vdW and RPBE are single points on those structures. optB88-vdW is close kin to rev-vdW-DF2, so their agreement shows little, and RPBE has no dispersion, so it binds large fragments too weakly. A star marks what is adsorbed. Each fragment is alone in its cell on a clean face, where a film that grows is crowded and rough. Energies are electronic, with no zero-point energy unless they say so. Against 15 barriers of small molecules on Ru, Rh, Ir and NiAl, derived from measurements (three are those of functionals that match molecular beams, one of them RPBE), the mean absolute error was 0.41 eV (46% of the mean size) in rev-vdW-DF2, 0.50 (55%) in r²SCAN+rVV10, 0.35 (39%) in optB88-vdW and 0.16 (18%) in RPBE. On average rev-vdW-DF2 put the 7 from the gas 0.56 eV (77%) too low, the 5 splittings on the surface 0.29 eV (31%) too low and the 3 recombinations 0.28 eV (22%) too high. In rev-vdW-DF2, 29 differences between them of over 0.2 eV (0.87 on average) were 58% off, and 86% had the right sign. So rev-vdW-DF2 missed our pass mark (0.2 eV and 25%, with differences under 50% off and 85% right in sign). RPBE met it. Trends between faces are barely tested. No measured case had a halogen, a precursor or a large ligand, or was on Mo or a silicide. In all 26 whole reactions that were checked against tabulated enthalpies (of metal halides, carbonyls and RuO₄), all four methods put the way from the gaseous precursor to the film too far uphill, by a mean 1.6 to 1.9 eV a molecule (47% to 57% of the mean size). Their spread doesn't show this error, and how it's shared among the steps is unknown."], "members": [{"member": "Al₃Ta(110)", "rev-vdW-DF2": 1.01, "r²SCAN+rVV10": 1.06, "optB88-vdW": 1.01, "RPBE": 0.48}, {"member": "TaSi₂(10-12)", "note": "The Ta–C distance is already 2.96 Å in the minimum before this saddle, which is past what counts as a bond. ", "r²SCAN+rVV10": 1.06, "optB88-vdW": 1.06, "RPBE": 1.3}, {"member": "ε-TaN(10-11)", "rev-vdW-DF2": 0.26, "r²SCAN+rVV10": 0.27, "optB88-vdW": 0.24, "RPBE": 0.14}]}]}